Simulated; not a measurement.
{"formula": "CaCu8Sn3", "space_group": "P3m1", "property": "relaxed structure and formation energy", "method": {"name": "r²SCAN", "program": "dft", "known_error": "On alloys and other crystals with few anions or none in our tests, it missed measured formation enthalpies by 0.05 eV per atom and volumes by 1.5% on average. Its competing phases and elements may have used any of our builds. Put on one zero, their energies agreed within 0.13 meV per atom in nine of ten, but about one magnetic run in fifty ended in another state."}, "notes": ["A learned potential took the relaxation's first steps, and DFT finished it. No distortion of lower symmetry was looked for, except any that an order of spins or orbitals brings, so the crystal may be unstable against one.", "The values with spin–orbit coupling rest on a further run, with no atom moved. All the others leave it out.", "The hull is built from a list of measured and predicted phases of these elements, in the same method. Most of those were relaxed by a learned potential and then loosely by DFT, which in a few left the potential's cell as it was.", "In our tests the cohesive energies of 22 transition metals missed by 0.4 eV per atom on average, and a compound carries its elements' errors in proportion.", "The states at the Fermi level are averaged over about 0.1 eV.", "A label such as Cu1 counts that element's sites, in the structure's order.", "The formation energy is relative to fcc Ca, fcc Cu and grey Sn.", "Our list of phases has no other structure of this formula, so none was compared.", "r²SCAN puts grey tin, the reference for Sn, about 0.1 eV per atom too far below white tin, the metal (against the real difference in Mehl et al., arXiv:2010.07168). So a metal's formation energy can be about 0.1 eV too high for each Sn atom, as our fit to measured intermetallics also finds, with a wide scatter. That changes its energy above the hull only where elemental Sn is a competing phase."], "values": {"formation_energy_eV_per_atom": -0.015, "energy_above_hull_meV_per_atom": 126, "cohesive_energy_eV_per_atom": 3.6, "band_gap_eV": 0.0, "states_at_fermi_level_per_eV_per_atom": 0.28, "unenhanced_sommerfeld_coefficient_mJ_per_K2_per_mol_of_atoms": 0.67, "density_g_per_cm3": 8.09, "volume_Å3_per_atom": 15.48, "magnetic_order": "none", "formation_energy_with_spin_orbit_eV_per_atom": -0.013, "band_gap_with_spin_orbit_eV": 0.0, "states_at_fermi_level_with_spin_orbit_per_eV_per_atom": 0.28, "dimensions_of_bonding": 3, "is_polar": true, "nearest_neighbours_Å": {"Cu–Cu": 2.5, "Cu–Sn": 2.91, "Ca–Cu": 2.99}, "neighbours": {"Ca": "12 Cu (9 at 2.99 and 3 at 3.05 Å) and 4 Sn (3 at 3.10 and 1 at 3.12 Å)", "Cu1": "6 Cu (3 at 2.57 and 3 at 2.60 Å), 3 Sn at 2.97 Å and 3 Ca at 2.99 Å [icosahedron]", "Cu2": "6 Cu (3 at 2.50 and 3 at 2.51 Å) and 6 Sn (3 at 2.97 and 3 at 2.98 Å) [icosahedron]", "Cu3": "6 Cu at 2.50 to 2.57 Å, 5 Sn (1 at 2.91, 2 at 2.97 and 2 at 3.03 Å) and 1 Ca at 3.05 Å [icosahedron]", "Cu4": "6 Cu (1 at 2.51, 4 at 2.54 and 1 at 2.60 Å), 4 Sn (1 at 2.91, 2 at 2.97 and 1 at 2.98 Å) and 2 Ca at 2.99 Å [icosahedron]", "Sn1": "12 Cu (3 at 2.91, 6 at 2.97 and 3 at 2.98 Å), 3 Sn at 3.09 Å and 1 Ca at 3.12 Å", "Sn2": "12 Cu (3 at 2.97, 3 at 2.98 and 6 at 3.03 Å), 3 Ca at 3.10 Å and 1 Sn at 3.19 Å", "Sn3": "12 Cu (3 at 2.91 and 9 at 2.97 Å) and 4 Sn (3 at 3.09 and 1 at 3.19 Å)"}, "lowest_mixture_of_other_formulas": [{"formula": "Cu", "share_of_atoms": 0.5}, {"formula": "CaCu2Sn2", "space_group": "C2/m", "share_of_atoms": 0.417, "formation_energy_eV_per_atom": -0.338, "structure_is_from": "the Materials Project"}, {"formula": "Sn", "share_of_atoms": 0.083}], "energy_above_that_mixture_meV_per_atom": 126}, "structure": {"cell": {"a": 5.081, "c": 8.307}, "sites": [["Ca", "1a", 0, 0, 0], ["Cu", "1b", "1/3", "2/3", 0.0687], ["Cu", "1b", "1/3", "2/3", 0.5651], ["Cu", "3d", 0.1661, 0.8339, 0.3222], ["Cu", "3d", 0.5, 0.5, 0.8097], ["Sn", "1a", 0, 0, 0.6247], ["Sn", "1c", "2/3", "1/3", 0.1224], ["Sn", "1c", "2/3", "1/3", 0.5066]], "relaxed_in": "r²SCAN", "before_relaxation": {"source": "a calculated one from the Alexandria database", "space_group": "P3m1", "cell": {"a": 5.2, "c": 8.272}, "sites": [["Ca", "1a", 0, 0, 0], ["Cu", "1b", "1/3", "2/3", 0.07], ["Cu", "1b", "1/3", "2/3", 0.5676], ["Cu", "3d", 0.166, 0.834, 0.3226], ["Cu", "3d", 0.5005, 0.4995, 0.8137], ["Sn", "1a", 0, 0, 0.6201], ["Sn", "1c", "2/3", "1/3", 0.1292], ["Sn", "1c", "2/3", "1/3", 0.5145]]}}, "notes_on_the_results": {"notes": ["No lower state came from starting with parallel spins."]}, "run_times": {"relaxation_and_ground_state": ["The learned potential PET-MAD, first guess at the structure, which DFT may not use (12 atoms): 12 s on 4 vCPUs (AMD EPYC).", "r²SCAN single point, 5 runs (12 atoms): from 8 s (75 k-points, spin-polarised) to 25 s (240 k-points, light settings) on 4 vCPUs, summing to 92 s.", "r²SCAN relaxation, 2 runs (12 atoms): 17 s (243 k-points, 5 steps) and 38 s (576 k-points, 4 steps) on 16 vCPUs (Intel Xeon).", "r²SCAN single point with band energies (12 atoms, 288 k-points, bands at 173 k-points): 38 s on 16 vCPUs (Intel Xeon).", "r²SCAN single point with density of states (12 atoms, 144 k-points, 1,152-point k-mesh for the density of states): 27 s on 16 vCPUs (Intel Xeon).", "r²SCAN+SOC single point with density of states (12 atoms, 144 k-points, 1,152-point k-mesh for the density of states): 80 s on 16 vCPUs (Intel Xeon).", "Together these used 60 vCPU-minutes."]}}